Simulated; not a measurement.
{"formula": "CaSc2TiO6", "space_group": "R3", "property": "effective masses", "method": {"name": "r²SCAN without spin–orbit coupling or phonons, as the bare bands' conductivity masses, averaged over each edge's carriers at 300 K", "program": "The DFT code and BoltzTraP2 26.3.1"}, "notes": ["A carrier's mass is the harmonic mean over directions.", "The distance to the next band is the least at one k-point, among the states within 0.1 eV of the edge.", "Coordinates of k are in the reciprocal axes of the conventional cell.", "The remaining notes are on the crystal's structure and ground state.", "In a wide-gap oxide of Ti, V, Nb, Ta, Mo or W, the gap in r²SCAN is typically 0 to 15% below the measured edge of absorption, by our tests."], "caution": "Some of these results are doubtful; see the notes after them.", "structure": {"cell": {"a": 5.356, "c": 14.302}, "sites": [["Ca", "3a", 0, 0, 0], ["Sc", "3a", 0, 0, 0.2195], ["Sc", "3a", 0, 0, 0.7236], ["Ti", "3a", 0, 0, 0.5177], ["O", "9b", 0.0182, 0.3345, 0.1246], ["O", "9b", 0.0786, 0.7088, 0.2828]], "relaxed_in": "r²SCAN", "starting_structure": "a calculated one from the Alexandria database"}, "values": {"electron_mass_mₑ": 11, "electron_masses_by_direction_mₑ": {"in the ab plane": 9.8, "along c": 13}, "electron_density_of_states_mass_mₑ": 23, "effective_density_of_conduction_states_at_300_K_per_cm3": 2.8e+21, "conduction_bottom_at": "near k = (0.21, 0.42, 0.1)", "distance_to_the_next_conduction_band_eV": 0.01, "hole_mass_mₑ": 3.0, "hole_masses_by_direction_mₑ": {"in the ab plane": 2.5, "along c": 4.5}, "hole_density_of_states_mass_mₑ": 7.4, "effective_density_of_valence_states_at_300_K_per_cm3": 5e+20, "valence_top_at": "zone-boundary point k = (0.5, 0, 0.5)", "distance_to_the_next_valence_band_eV": 0.09}, "ground_state": {"method": "r²SCAN", "program": "dft", "energy_above_hull_meV_per_atom": 74, "magnetic_order": "none"}, "notes_on_the_results": {"on_the_method": {"known_error": "We have no test on bands as narrow as its electrons', whose masses depend strongly on the functional, and whose real carriers often hop as small polarons, while in our tests the holes' masses of nine semiconductors were 13% off HSE06's."}}, "run_times": {"this_property": ["r²SCAN single point with band energies, 2 runs (10 atoms, 98 k-points): 8 s (bands at 1 k-point) and 18 s (bands at 78 k-points) on 4 vCPUs (AMD EPYC).", "r²SCAN single point with band energies, 4 runs (10 atoms, 98 k-points): from 12 s to 15 s (both of those: bands at 320 k-points) on 16 vCPUs (AMD EPYC), summing to 54 s.", "BoltzTraP2, band interpolation and Boltzmann transport (10 atoms, 7 bands, 596 irreducible k-points): 10 s on 4 vCPUs (AMD EPYC).", "Together these used 17 vCPU-minutes."]}}